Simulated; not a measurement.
{"formula": "CaMgGe", "space_group": "P-62m", "property": "band gap under pressure", "method": {"name": "r²SCAN, from cells of slightly less and more volume with the shape and atoms relaxed, at 0 K", "program": "dft", "known_error": "In our tests of r²SCAN on nine mostly stiff crystals without moments, the gap's dE/d ln V was on average 1.0 eV from the measured one and its dE/dP 7 meV per GPa, though a soft crystal's error per GPa can be many times that."}, "caution": "Some of these results are doubtful; see the notes after them.", "structure": {"cell": {"a": 7.312, "c": 4.473}, "sites": [["Ca", "3f", 0.4225, 0, 0], ["Mg", "3g", 0.7481, 0, 0.5], ["Ge", "1a", 0, 0, 0], ["Ge", "2d", "1/3", "2/3", 0.5]], "relaxed_in": "r²SCAN", "starting_structure": "a calculated one from the Open Quantum Materials Database"}, "values": {"gap_slope_with_pressure_meV_per_GPa": 7.3, "gap_slope_with_log_volume_eV": -0.37, "least_direct_gap_slope_with_log_volume_eV": -0.37, "hydrostatic_bulk_modulus_GPa": 51.3}, "ground_state": {"method": "r²SCAN", "program": "dft", "energy_above_hull_meV_per_atom": 13, "band_gap_eV": 0.09, "magnetic_order": "none"}, "notes_on_the_results": {"notes": ["With 1% less and more volume (steps of 0.01 in ln V), and the shape and atoms relaxed, the pressure changes by +0.52 and −0.50 GPa, which is a bulk modulus of 51.3 GPa. Each 1% of volume changes a by 0.33% and c by 0.33%.", "The r²SCAN gap changes by +3 meV when squeezed and by −4 meV when stretched, so dE/d ln V is −0.37 eV and dE/dP is 7.3 meV per GPa.", "The gap stays direct, so the least direct gap has nearly the same slope.", "A slope of under 1 eV in the volume is within the method's error, so even its sign is unsure.", "The remaining notes are on the crystal's structure and ground state.", "The crystal lies 13 meV per atom above another structure of this formula, one from the Materials Project in space group Pnma.", "In r²SCAN, a gap as narrow as this crystal's is often half the real one, or less."]}, "run_times": {"this_property": ["r²SCAN relaxation in a fixed cell, 5 runs (9 atoms, 539 k-points): from 9 s (1 step) to 14 s (2 steps) on 16 vCPUs (Intel Xeon), summing to 56 s.", "r²SCAN single point with band energies, 2 runs (9 atoms, bands at 116 k-points): 13 s (324 k-points) and 18 s (243 k-points) on 16 vCPUs (Intel Xeon).", "Together these used 23 vCPU-minutes."]}}